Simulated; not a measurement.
{"formula": "LiCa2NSe", "space_group": "P4/mmm", "property": "spin–orbit splittings at the band edges", "method": {"name": "r²SCAN with spin–orbit coupling", "program": "dft", "known_error": "In our tests on 11 semiconductors with no atom heavier than tellurium, r²SCAN's split-off energies were typically 5% under the measured ones (in Carrier and Wei, arXiv:cond-mat/0403409), while its gaps are usually too narrow, and its spin splittings have had only one test against measurement (Sakano et al., arXiv:1205.3005)."}, "notes": ["The bands, and so the gap, were made self-consistent with spin–orbit coupling, with no atom moved.", "The crystal has an inversion, which with time reversal keeps every level twofold, so no band's spins are split.", "The remaining notes are on the crystal's structure and ground state.", "The gap in r²SCAN is typically 20 to 30% too narrow, by our tests."], "structure": {"cell": {"a": 4.795, "c": 4.01}, "sites": [["Li", "1a", 0, 0, 0], ["Ca", "2e", 0, 0.5, 0.5], ["N", "1b", 0, 0, 0.5], ["Se", "1c", 0.5, 0.5, 0]], "relaxed_in": "r²SCAN", "starting_structure": "a calculated one from the Alexandria database"}, "values": {"r²SCAN_gap_without_the_coupling_eV": 1.2, "r²SCAN_gap_with_the_coupling_eV": 1.18, "valence_top_at": "Γ", "conduction_bottom_at": "Γ", "valence_spin_splitting_meV": 0, "valence_spin_splitting_coefficient_α_eV_Å": 0, "conduction_spin_splitting_meV": 0, "conduction_spin_splitting_coefficient_α_eV_Å": 0}, "ground_state": {"method": "r²SCAN", "program": "dft", "energy_above_hull_meV_per_atom": 0, "magnetic_order": "none"}, "notes_on_the_results": {"notes": ["Without the coupling, neither edge is a threefold level that lies clear of the other bands, so no split-off energy is given."]}, "run_times": {"this_property": ["r²SCAN+SOC single point with band energies (5 atoms, 96 k-points, with a search for the band edges over many further k-points): 6 s on 16 vCPUs (Intel Xeon)."]}}